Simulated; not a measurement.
{"formula": "YFeRh4Ga2", "space_group": "P4/mmm", "property": "orbital make-up of the electronic states", "method": {"name": "r²SCAN, with Löwdin's projections of the states", "program": "our DFT code", "known_error": "In our tests on 61 crystals, our DFT code and VASP agreed within 0.05 eV on a centre and 1 point on a share nine times in ten, but another choice of orbitals often changes a share by 10 to 60% of itself, and typically moves a centre by 0.1 eV, or by 0.3 for an early metal's d and 0.7 for a metal's p."}, "notes": ["Our DFT code projects the states on free atoms' orbitals, made orthogonal by Löwdin's method, and our own script averages over energy, so counts and shares are approximate.", "A shell's centre is the mean energy of the middle 80% of its filled states, over all its element's atoms, and its marks are the means around their 10% and 90% points. Its count includes its share of the bonds, so a formally empty shell has one too.", "Energies are from the Fermi level, and states are counted down to −12 eV, or −17 for Y 4d, Ga 4s and Ga 4p. A shell may have gaps between its marks, so its centre is a mean and needn't be a level. Weight in a distant band can pull a mark far out, and the centre too.", "Densities of states are of both spins, and are converged to about 5%, except beside narrow peaks and in dips. Those at the Fermi level are averaged over about 0.1 eV, so beside a steep edge they take in its tail.", "The rest of the states lies in shells that aren't named, such as most elements' outer s, or in no orbital, as between the atoms. Most metals' empty p shells aren't projected on, so their neighbours' counts and shares take in part of that weight.", "The d shell of Y is wide enough to take in part of the neighbours' states, so its weight in the filled states and at the Fermi level can be too high.", "The remaining notes are on the crystal's structure and ground state.", "r²SCAN puts the magnetic metals Cr, Fe and Co too low in energy beside many of their compounds, so one that has been made can seem unstable, most of all where that element is among its competing phases.", "r²SCAN can give a metal moments that are too large, or that the real one lacks, and can choose the wrong order."], "caution": "The crystal's structure or ground state is in some doubt; see the notes after the results.", "values": {"filled_shells": {"Y 4d": {"electrons_per_atom": 2.2, "centre_eV": -3.24, "lower_mark_eV": -6.7, "upper_mark_eV": -1.0}, "Fe 3d": {"electrons_per_atom": 6.4, "centre_eV": -3.98, "lower_mark_eV": -5.4, "upper_mark_eV": -1.5}, "Rh 4d": {"electrons_per_atom": 8.4, "centre_eV": -2.78, "lower_mark_eV": -4.8, "upper_mark_eV": -1.3}, "Ga 4s": {"electrons_per_atom": 1.1, "centre_eV": -7.31, "lower_mark_eV": -8.7, "upper_mark_eV": -2.4}, "Ga 4p": {"electrons_per_atom": 2.2, "centre_eV": -3.67, "lower_mark_eV": -5.7, "upper_mark_eV": -1.1}}, "states_at_the_fermi_level_per_eV_per_atom": 0.36, "mean_states_per_eV_per_atom_in_ranges_from_the_fermi_level": {"−1.5 to 0 eV": 0.6, "−0.3 to 0 eV": 0.25, "0 to 0.3 eV": 0.34, "0 to 1.5 eV": 0.65}, "shares_at_the_fermi_level_percent": {"Rh 4d": 56, "Fe 3d": 20, "Ga 4p": 11, "Y 4d": 7, "Ga 4s": 1, "the rest": 6}, "states_at_the_fermi_level_per_eV_per_atom_of_its_element": {"Y 4d": 0.19, "Fe 3d": 0.58, "Rh 4d": 0.41, "Ga 4s": 0.01, "Ga 4p": 0.16}}, "structure": {"cell": {"a": 4.295, "c": 6.468}, "sites": [["Y", "1a", 0, 0, 0], ["Fe", "1d", 0.5, 0.5, 0.5], ["Rh", "4i", 0, 0.5, 0.2749], ["Ga", "1b", 0, 0, 0.5], ["Ga", "1c", 0.5, 0.5, 0]], "relaxed_in": "r²SCAN", "starting_structure": "a calculated one from the Open Quantum Materials Database"}, "ground_state": {"method": "r²SCAN", "program": "our DFT code", "energy_above_hull_meV_per_atom": 35, "magnetic_order": "ferromagnetic", "kind_of_order_is_decided_in_this_method": false}, "notes_on_the_results": {"notes": ["Within 1.5 eV of the Fermi level the density of states, per eV and atom and averaged over about 0.1 eV, is highest (1.23) at the lower end of that range. Within 1.5 eV of the Fermi level it is lowest (0.17) at −0.30 eV.", "The remaining notes are on the crystal's structure and ground state.", "The magnetic order is undecided, since the lowest states are too close to rank with confidence."]}, "run_times": {"this_property": ["Our DFT code, r²SCAN single point with density of states (8 atoms, 384 k-points, 2,250-point k-mesh for the density of states, spin-polarised): 26 s on 16 vCPUs (AMD EPYC)."]}}